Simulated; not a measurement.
{"material": "amorphous La₀.₆Al₀.₄O₁.₅ on InGaSb₂", "family": "amorphous insulators on silicon, germanium and other cubic channels", "design": {"channel": "InGaSb2", "host": "La", "guest": "Al", "share": 0.4, "nitrogen": 0}, "what": "band alignment of amorphous La₀.₆Al₀.₄O₁.₅ and InGaSb₂(001), as the mean of 10 stacks", "method": "A stack is periodic, with two abrupt interfaces on InGaSb₂(001), and has no native oxide, interlayer, hydrogen or fixed charge. Both of the channel's faces end in Ga and In. The insulator has just enough extra anions to take the electrons of the faces' cut bonds. The channel is an unstrained, ordered cell of eight atoms, and not a random alloy. The insulator was melted and quenched between the faces by the learned potential PET-MAD, with every mass set to 25 u, under restraints that keep the channel whole, its back bonds free of anions, the anions apart and the film unpolarised. Then r²SCAN relaxed it for up to about eight steps at one k-point, with the channel's inner planes held, and lined up the two sides by the potentials at their atoms. The insulator's edges are medians over 6 cells of the glass alone, which PET-MAD quenched and r²SCAN relaxed. They are from PBE0 with 1/ε∞ of exact exchange, in one snapshot of PET-MAD's zero-point and 300 K vibrations. The channel's edges are HSE06's at r²SCAN's lattice, with the valence edge raised as spin–orbit coupling raises r²SCAN's. The code is our DFT code, but for the channel's lattice and spin–orbit shift and the glass's ε∞, which are VASP's. The optical permittivity is from r²SCAN in VASP.", "check_against_measurements": {"summary": "This method failed its check, against internal photoemission from one group on 12 channels and photoemission from seven groups on silicon. Between channels, a change in the insulator's conduction edge over the channel's valence edge was 0.68 eV off (root mean square), where 0.5 was allowed and predicting no change gives 0.70. A change of insulator was 0.69 eV off for electrons, against 0.64, and 0.87 for holes, against 0.92. Without silica, both were about twice as far off as predicting no change. Against internal photoemission, the conduction edges of insulators other than silica lay 0.5 eV too low on silicon, on average, and 0.5 eV too high on germanium. Barriers for holes were 0.7 eV too high on average, and Al₂O₃'s and HfO₂'s on silicon 0.9 to 2.3 eV too high. Nine of the alloy channels weren't compared, SiGe among them. The channel's gap, which the barrier for electrons subtracts, is unchecked, as are the density, the permittivity and the bonds.", "properties": {}}, "caveats": ["The potential feels no long-range field, and it sets where the ions near the interface end up, and so the interface's dipole. Melting eight pairs again in r²SCAN moved their mean barriers by up to 0.7 eV, and the standard errors leave that out.", "A stack has a gap if r²SCAN gives it over 0.3 eV at its one k-point. The others are averaged in, and the mean is unsound if they are the majority.", "By our own rule, a cell is partly crystallised if its cations' strongest Bragg peak is over half a perfect crystal's. Glassy ones have 0.15 to 0.4 of it, and some lie between.", "The hybrid's gaps of these glasses can miss those of real films by about 2 eV either way. Silica's is 9.9 eV against a measured 8.9 (Afanas'ev and Stesmans, 2000)."], "caution": "Some of these results are doubtful; see the notes after them.", "percent_of_stacks_with_a_gap": 100.0, "channel_gap_ev": 0.12, "values": {"electron_barrier_ev": 2.95, "hole_barrier_ev": 2.897, "insulator_gap_ev": 5.968, "density_g_cm3": 5.11, "optical_permittivity": 3.589}, "standard_errors_of_sampling": {"electron_barrier_ev": 0.087, "hole_barrier_ev": 0.086, "insulator_gap_ev": 0.063, "density_g_cm3": 0.045, "optical_permittivity": 0.035}, "standard_deviation_between_stacks_ev": 0.238, "with_the_glass_edges_from": {"r2scan": {"electron_barrier_ev": 2.324, "hole_barrier_ev": 1.711}, "hse06": {"electron_barrier_ev": 2.641, "hole_barrier_ev": 2.419}, "dielectric_dependent_pbe0_at_rest": {"electron_barrier_ev": 3.075, "hole_barrier_ev": 2.965}}, "partly_crystallised_but_counted_with_the_rest": {"stacks": "0 of 10", "cells_of_the_glass": "0 of 6"}, "definitions": "The barrier for holes is the channel's valence edge less the insulator's, and that for electrons is the insulator's conduction edge less the channel's. By our own rule, the glass's valence edge passes over one filled level for every 20 anions, which in oxides usually puts it 0.2 to 0.7 eV under the highest, and with nitrogen can put it further. Its conduction edge passes over up to as many empty levels that are spread over fewer than ten atoms.", "notes_on_the_results": {"caveats": ["The channel has next to no gap in this calculation, and any that the real one has would lower the barrier for electrons."]}, "run_times": ["r²SCAN and HSE06 on the channel's crystal in our DFT code (8 atoms): 296 s on 16 vCPUs (Intel Xeon).", "melt, quench and vibrations of the glass with PET-MAD, 6 runs (100 atoms): 806 to 864 s each on 4 vCPUs (Intel Xeon).", "r²SCAN relaxation of the glass in our DFT code, 6 runs (100 atoms): 93 to 363 s each on 16 vCPUs (AMD EPYC, Intel Xeon).", "levels of the glass in our DFT code, once with HSE06 and twice with dielectric-dependent PBE0, 6 runs (100 atoms): 216 to 385 s each on 16 vCPUs (AMD EPYC).", "melt and quench of the insulator on the channel with PET-MAD, 10 runs (265 atoms): 784 to 1,376 s each on 16 vCPUs (AMD EPYC, Intel Xeon).", "r²SCAN relaxation of the stack in our DFT code, 10 runs (265 atoms): 485 to 908 s each on 16 vCPUs (AMD EPYC, Intel Xeon)."]}